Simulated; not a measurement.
{"series": "Guests in place of Mo at the (103)[010] symmetric tilt boundary of MoSi2 (C11b)", "what_changes": "the guest", "about": "These values are gathered from the members' own records, and the series may have further members that aren't given here. A pair of members is compared in the methods that have both. The methods disagree on it if two put it in opposite orders, each by more than any stated margin, and it's otherwise too close to tell if one is within that margin. Signs are counted likewise. A percentage is null where the mean size is within the margin. Agreement between methods doesn't show that they're right.", "quantities": [{"quantity": "segregation energy, in eV: the guest's lowest form at the boundary less its lowest in the bulk, so negative where it's bound", "methods_and_checks": [{"for": ["Al in place of Mo", "Si in place of Mo", "P in place of Mo", "S in place of Mo", "Cl in place of Mo", "Ti in place of Mo", "Cu in place of Mo"], "about": "r²SCAN relaxations, from a learned potential's search, with the other methods as single points on those structures, scaled to their own lattices. They're at 0 K, with one guest in a small periodic cell. A guest is kept to its named sort of site, in the bulk too, though it may prefer another. In our tests on 6 cases in conducting compounds, twice the area moved the lowest segregation energy by 0.03 eV on average (3% of the mean size, and at most 0.05 eV), and the change in the work of separation by 0.02 eV on average (2% of the mean size, and at most 0.03 eV). Harder searches on other potentials found a form over 0.05 eV lower, in the bulk or at the boundary, in 1 of 20 random cases, and on the faces in 1 of 20. The wider cells were of NiAl, RuAl and TiN, the searches were in those, ZrN and TaN, and neither had a silicide or an antisite. The perfect crystal's energy, from which a segregation energy counts, is corrected to a cell of 432 sites, by a method's own change there, or else by that of r²SCAN (or RPBE, for RPBE+D4). In MoSi2 and WSi2 a defect's energy can converge slowly with the cell's size. So a weak binding's sign may differ at a lower coverage. Too few measurements could be compared to pass or fail our segregation energies in conducting compounds. Against the only one, a loosely measured free energy in NiAl, r²SCAN bound the guest too strongly, by 438% of the measured size."}, {"for": ["Mn in place of Mo"], "about": "r²SCAN relaxations, from a learned potential's search, with the other methods as single points on those structures, scaled to their own lattices. They're at 0 K, with one guest in a small periodic cell. A guest is kept to its named sort of site, in the bulk too, though it may prefer another. In our tests on 6 cases in conducting compounds, twice the area moved the lowest segregation energy by 0.03 eV on average (3% of the mean size, and at most 0.05 eV), and the change in the work of separation by 0.02 eV on average (2% of the mean size, and at most 0.03 eV). Harder searches on other potentials found a form over 0.05 eV lower, in the bulk or at the boundary, in 1 of 20 random cases, and on the faces in 1 of 20. The wider cells were of NiAl, RuAl and TiN, the searches were in those, ZrN and TaN, and neither had a silicide or an antisite. The perfect crystal's energy, from which a segregation energy counts, is corrected to a cell of 432 sites, by a method's own change there, or else by that of r²SCAN (or RPBE, for RPBE+D4). In MoSi2 and WSi2 a defect's energy can converge slowly with the cell's size. So a weak binding's sign may differ at a lower coverage. Too few measurements could be compared to pass or fail our segregation energies in conducting compounds. Against the only one, a loosely measured free energy in NiAl, r²SCAN bound the guest too strongly, by 438% of the measured size."}], "members": [{"member": "Al in place of Mo", "r²SCAN": -0.52, "PBEsol": -0.54, "RPBE": -0.55}, {"member": "Si in place of Mo", "r²SCAN": -0.86, "PBEsol": -0.89, "RPBE": -0.94}, {"member": "P in place of Mo", "r²SCAN": -1.4, "PBEsol": -1.33, "RPBE": -1.27}, {"member": "S in place of Mo", "r²SCAN": -1.17, "PBEsol": -1.1, "RPBE": -1.1}, {"member": "Cl in place of Mo", "r²SCAN": -0.9, "PBEsol": -0.92, "RPBE": -0.88}, {"member": "Ti in place of Mo", "r²SCAN": -0.54, "PBEsol": -0.45, "RPBE": -0.44}, {"member": "Mn in place of Mo", "r²SCAN": -0.26, "PBEsol": -0.17, "RPBE": -0.21}, {"member": "Cu in place of Mo", "r²SCAN": -0.67, "PBEsol": -0.61, "RPBE": -0.6}], "agreement": {"margin": 0.05, "PBEsol against r²SCAN": {"on_each_member's_sign": {"agree": 8, "disagree": 0}, "on_each_pair's_order": {"agree": 26, "disagree": 0, "too_close_to_tell": 2}, "mean_difference": 0.0387, "mean_absolute_difference_as_percent_of_the_mean_size": 7.1, "mean_absolute_difference_in_changes_between_members_as_percent_of_their_mean_size": 13.4}, "RPBE against r²SCAN": {"on_each_member's_sign": {"agree": 8, "disagree": 0}, "on_each_pair's_order": {"agree": 25, "disagree": 0, "too_close_to_tell": 3}, "mean_difference": 0.0412, "mean_absolute_difference_as_percent_of_the_mean_size": 8.7, "mean_absolute_difference_in_changes_between_members_as_percent_of_their_mean_size": 18.3}}}, {"quantity": "change in the ideal work of separation, in eV for each guest, when the boundary is parted into two free faces, with the guest in its lowest form on or just under either face", "methods_and_checks": [{"for": ["Al in place of Mo", "Si in place of Mo", "P in place of Mo", "S in place of Mo", "Cl in place of Mo", "Ti in place of Mo", "Cu in place of Mo"], "about": "r²SCAN relaxations, from a learned potential's search, with the other methods as single points on those structures, scaled to their own lattices. They're at 0 K, with one guest in a small periodic cell. A guest is kept to its named sort of site, in the bulk too, though it may prefer another. In our tests on 6 cases in conducting compounds, twice the area moved the lowest segregation energy by 0.03 eV on average (3% of the mean size, and at most 0.05 eV), and the change in the work of separation by 0.02 eV on average (2% of the mean size, and at most 0.03 eV). Harder searches on other potentials found a form over 0.05 eV lower, in the bulk or at the boundary, in 1 of 20 random cases, and on the faces in 1 of 20. The wider cells were of NiAl, RuAl and TiN, the searches were in those, ZrN and TaN, and neither had a silicide or an antisite. Too few measurements could be compared to pass or fail our changes to cohesion in conducting compounds. r²SCAN had the right sign for 0 of 2 guests that mechanical tests find to strengthen NiAl's boundaries, or for 2 of 2 with the guest left where the cut finds it. No other compound was checked."}, {"for": ["Mn in place of Mo"], "about": "r²SCAN relaxations, from a learned potential's search, with the other methods as single points on those structures, scaled to their own lattices. They're at 0 K, with one guest in a small periodic cell. A guest is kept to its named sort of site, in the bulk too, though it may prefer another. In our tests on 6 cases in conducting compounds, twice the area moved the lowest segregation energy by 0.03 eV on average (3% of the mean size, and at most 0.05 eV), and the change in the work of separation by 0.02 eV on average (2% of the mean size, and at most 0.03 eV). Harder searches on other potentials found a form over 0.05 eV lower, in the bulk or at the boundary, in 1 of 20 random cases, and on the faces in 1 of 20. The wider cells were of NiAl, RuAl and TiN, the searches were in those, ZrN and TaN, and neither had a silicide or an antisite. Too few measurements could be compared to pass or fail our changes to cohesion in conducting compounds. r²SCAN had the right sign for 0 of 2 guests that mechanical tests find to strengthen NiAl's boundaries, or for 2 of 2 with the guest left where the cut finds it. No other compound was checked."}], "members": [{"member": "Al in place of Mo", "r²SCAN": -2.7, "PBEsol": -2.55, "RPBE": -2.39}, {"member": "Si in place of Mo", "r²SCAN": -3.4, "PBEsol": -3.01, "RPBE": -2.93}, {"member": "P in place of Mo", "r²SCAN": -4.5, "PBEsol": -3.89, "RPBE": -4.05}, {"member": "S in place of Mo", "r²SCAN": -5.31, "PBEsol": -4.81, "RPBE": -4.92}, {"member": "Cl in place of Mo", "r²SCAN": -6.1, "PBEsol": -5.39, "RPBE": -5.7}, {"member": "Ti in place of Mo", "r²SCAN": -0.53, "PBEsol": -0.52, "RPBE": -0.51}, {"member": "Mn in place of Mo", "r²SCAN": -1.11, "PBEsol": -0.66, "RPBE": -0.78}, {"member": "Cu in place of Mo", "r²SCAN": -2.33, "PBEsol": -2.21, "RPBE": -2.11}], "agreement": {"margin": 0.05, "PBEsol against r²SCAN": {"on_each_member's_sign": {"agree": 8, "disagree": 0}, "on_each_pair's_order": {"agree": 28, "disagree": 0}, "mean_difference": 0.368, "mean_absolute_difference_as_percent_of_the_mean_size": 11.3, "mean_absolute_difference_in_changes_between_members_as_percent_of_their_mean_size": 12.6}, "RPBE against r²SCAN": {"on_each_member's_sign": {"agree": 8, "disagree": 0}, "on_each_pair's_order": {"agree": 28, "disagree": 0}, "mean_difference": 0.324, "mean_absolute_difference_as_percent_of_the_mean_size": 10.0, "mean_absolute_difference_in_changes_between_members_as_percent_of_their_mean_size": 6.9}}}]}